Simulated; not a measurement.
{"material": "amorphous B₀.₉Ti₀.₁O₁.₅₅ on monolayer MoS₂", "family": "amorphous insulators on monolayer channels", "design": {"channel": "MoS2", "host": "B", "guest": "Ti", "share": 0.1, "nitrogen": 0}, "what": "one periodic stack of amorphous B₀.₉Ti₀.₁O₁.₅₅ and monolayer MoS₂, with two interfaces", "formula": "Mo12Ti5B50H8O89S24", "method": "A stack is periodic, with one perfect trigonal prismatic sheet of 12 formula units between the two faces of a film of the insulator. The film was melted and quenched alone by the learned potential PET-MAD, with every mass set to 25 u, and four hydrogens on each face, which extra anions balance (two H₂O in an oxide). Restraints kept it within 21 Å, the anions apart, and each hydrogen on an anion near its face. That potential, with D3's dispersion, laid the sheet on the film and set the stack's height. Then r²SCAN+rVV10 relaxed its atoms for up to about eight steps at Γ, and r²SCAN at one other k-point lined up the sheet and the film's middle by the potentials at their atoms. The insulator's edges are medians over 6 cells of the glass alone, which PET-MAD quenched and r²SCAN relaxed. They are from PBE0 with 1/ε∞ of exact exchange, in one snapshot of PET-MAD's zero-point and 300 K vibrations. The sheet is cut from the 2H crystal, as r²SCAN+rVV10 relaxes that. Its edges are the free sheet's in HSE06, each moved as spin–orbit coupling moves r²SCAN's. The code is our DFT code, but for the crystal, the spin–orbit shifts and the glass's ε∞, which are VASP's.", "check_against_measurements": {"summary": "This method failed its check, against 20 barriers for holes by photoemission on MoS₂ and WS₂ of one or more layers. A change of insulator was 1.31 eV off (root mean square), where 0.5 was allowed and predicting no change gives 1.28. The values were 1.0 eV off, and the worst, one each of TiO₂ and ZnO, 2.5 eV. Three changes of channel on silica were 0.95 eV off, against 0.57. Six conduction edges by internal photoemission were from 0.4 eV too low to 1.4 eV too high. These figures are from before hydrogen was tethered to the anions in the melt. The channel's gap, which the barrier for electrons subtracts, is unchecked, as are the density, the permittivity and the bonds.", "properties": {}}, "caveats": ["The barriers rest on the dipoles of the film's faces, which the potential and the assumed amount of hydrogen set, and the standard errors leave that out. The potential feels no long-range field, and nothing keeps a film unpolarised. So a stack's barriers are for the film's middle, between faces whose own can differ by 2 eV. An insulator that is grown on a sheet may meet it quite differently, and its screening of the sheet's gap isn't included.", "A stack has a gap if r²SCAN gives it over 0.3 eV at its one k-point. The others are averaged in, and the mean is unsound if they are the majority.", "By our own rule, a cell is partly crystallised if its cations' strongest Bragg peak is over half a perfect crystal's. Glassy ones have 0.15 to 0.4 of it, and some lie between.", "The hybrid's gaps of these glasses can miss those of real films by about 2 eV either way. Silica's is 9.9 eV against a measured 8.9 (Afanas'ev and Stesmans, 2000).", "The quick quench leaves defects in some films, such as molecules of water, or silicon with under four anions."], "this_stack": {"electron_barrier_ev": 2.14, "hole_barrier_ev": 4.443, "r2scan_gap_at_one_k_point_ev": 1.967}, "mean_of_all_stacks": {"electron_barrier_ev": 2.406, "hole_barrier_ev": 4.178, "percent_with_a_gap": 93.75}, "partly_crystallised": false, "strongest_bragg_peak_of_the_cations": 0.179, "closest_pair_across_without_hydrogen": {"atoms": "S–B", "angstrom": 3.14}, "hydrogens_on_no_anion": 0, "oxygens_with_two_or_more_hydrogens": 0, "quench_ps": 15.3, "structure_from_learned_potential": {"lattice_angstrom": [[11.0, 0.0, 0.0], [-5.5, 9.526, 0.0], [0.0, 0.0, 27.052]], "sites_fractional": [["Mo", 0.1698, 0.6593, 0.0543], ["S", 0.835, 0.3253, 0.9986], ["S", 0.8364, 0.327, 0.1126], ["Mo", 0.3364, 0.9935, 0.0549], ["S", 0.0026, 0.6597, 0.9972], ["S", 0.0045, 0.6612, 0.1119], ["Mo", 0.1701, 0.1595, 0.0546], ["S", 0.8368, 0.8262, 0.9971], ["S", 0.8367, 0.8267, 0.1122], ["Mo", 0.337, 0.4938, 0.0546], ["S", 0.0035, 0.1602, 0.9973], ["S", 0.0035, 0.1595, 0.1122], ["Mo", 0.503, 0.8251, 0.0541], ["S", 0.1694, 0.4924, 0.9972], ["S", 0.1703, 0.4935, 0.112], ["Mo", 0.5041, 0.3274, 0.0551], ["S", 0.1699, 0.9924, 0.9974], ["S", 0.1695, 0.9933, 0.1122], ["Mo", 0.67, 0.6597, 0.0547], ["S", 0.3379, 0.3276, 0.9977], ["S", 0.3365, 0.3273, 0.1118], ["Mo", 0.8368, 0.9927, 0.0546], ["S", 0.5036, 0.659, 0.9969], ["S", 0.5035, 0.6599, 0.1121], ["Mo", 0.6684, 0.1594, 0.0553], ["S", 0.3363, 0.8268, 0.9969], ["S", 0.3372, 0.8261, 0.1116], ["Mo", 0.8361, 0.4938, 0.0551], ["S", 0.5034, 0.1607, 0.9978], ["S", 0.5024, 0.1604, 0.1127], ["Mo", 0.0033, 0.8267, 0.0547], ["S", 0.6702, 0.4933, 0.9975], ["S", 0.67, 0.4945, 0.1126], ["Mo", 0.0035, 0.3263, 0.055], ["S", 0.6699, 0.9938, 0.9972], ["S", 0.6687, 0.9919, 0.1114], ["O", 0.7767, 0.0743, 0.7131], ["B", 0.4639, 0.8431, 0.5466], ["O", 0.1641, 0.8126, 0.4005], ["O", 0.1554, 0.5964, 0.229], ["B", 0.4211, 0.4925, 0.3749], ["O", 0.309, 0.6533, 0.4394], ["O", 0.0517, 0.5436, 0.4554], ["O", 0.7414, 0.2534, 0.564], ["B", 0.0898, 0.9376, 0.5918], ["O", 0.5889, 0.4607, 0.8635], ["O", 0.8492, 0.4032, 0.4055], ["O", 0.3553, 0.6038, 0.6032], ["O", 0.484, 0.6422, 0.3877], ["B", 0.7914, 0.5413, 0.6523], ["O", 0.8646, 0.8179, 0.8313], ["O", 0.6731, 0.5424, 0.6659], ["B", 0.0463, 0.4778, 0.617], ["B", 0.1901, 0.4124, 0.334], ["O", 0.4812, 0.7374, 0.8191], ["B", 0.1928, 0.3206, 0.6925], ["O", 0.3691, 0.9472, 0.6804], ["B", 0.3888, 0.0216, 0.7254], ["O", 0.3954, 0.7482, 0.2321], ["Ti", 0.186, 0.7365, 0.4571], ["B", 0.3635, 0.628, 0.8003], ["B", 0.4469, 0.7099, 0.4192], ["O", 0.2979, 0.0775, 0.2266], ["O", 0.2202, 0.1534, 0.8958], ["O", 0.4846, 0.9906, 0.7485], ["O", 0.8498, 0.6374, 0.522], ["O", 0.8148, 0.1356, 0.2143], ["O", 0.328, 0.415, 0.421], ["B", 0.3396, 0.5087, 0.6387], ["O", 0.8688, 0.1925, 0.819], ["O", 0.4582, 0.3993, 0.4915], ["B", 0.6903, 0.0233, 0.2234], ["O", 0.5469, 0.2956, 0.7715], ["O", 0.9383, 0.3435, 0.6154], ["B", 0.9783, 0.7539, 0.5293], ["B", 0.9709, 0.3412, 0.2892], ["Ti", 0.165, 0.4472, 0.4411], ["O", 0.6402, 0.6919, 0.6104], ["O", 0.3641, 0.9388, 0.4457], ["B", 0.9592, 0.1436, 0.8102], ["B", 0.5775, 0.7083, 0.5692], ["O", 0.3375, 0.1025, 0.7397], ["B", 0.1756, 0.1178, 0.651], ["O", 0.6716, 0.9645, 0.8184], ["B", 0.5208, 0.8654, 0.2309], ["O", 0.1485, 0.1826, 0.6887], ["B", 0.2869, 0.9407, 0.4059], ["O", 0.7334, 0.6101, 0.7767], ["B", 0.4722, 0.9266, 0.7025], ["B", 0.2646, 0.6229, 0.5737], ["O", 0.58, 0.196, 0.5001], ["O", 0.212, 0.3985, 0.6503], ["O", 0.1188, 0.9919, 0.8325], ["O", 0.0796, 0.5558, 0.6592], ["O", 0.6309, 0.4687, 0.5537], ["O", 0.0304, 0.5452, 0.7452], ["B", 0.5449, 0.4959, 0.5246], ["O", 0.6528, 0.881, 0.2214], ["O", 0.0627, 0.1772, 0.8439], ["O", 0.0826, 0.5213, 0.8275], ["O", 0.6229, 0.1126, 0.393], ["B", 0.992, 0.5409, 0.6976], ["O", 0.9348, 0.4042, 0.2511], ["O", 0.3635, 0.3183, 0.2353], ["B", 0.2632, 0.73, 0.2283], ["O", 0.1242, 0.5421, 0.5751], ["O", 0.653, 0.1566, 0.8497], ["B", 0.6063, 0.455, 0.3335], ["O", 0.2398, 0.8405, 0.2212], ["O", 0.1062, 0.37, 0.2924], ["O", 0.3317, 0.183, 0.3063], ["O", 0.325, 0.2809, 0.7825], ["O", 0.8212, 0.3911, 0.4924], ["O", 0.216, 0.3865, 0.7372], ["B", 0.3332, 0.0953, 0.5974], ["O", 0.4938, 0.9731, 0.5293], ["O", 0.7626, 0.8723, 0.719], ["O", 0.8371, 0.454, 0.8263], ["B", 0.9544, 0.4712, 0.8498], ["O", 0.9525, 0.4469, 0.8993], ["O", 0.9867, 0.7972, 0.7731], ["O", 0.5424, 0.8438, 0.4352], ["B", 0.2979, 0.3873, 0.7755], ["O", 0.3239, 0.0559, 0.3778], ["B", 0.8449, 0.0109, 0.7364], ["B", 0.8734, 0.2722, 0.5733], ["O", 0.224, 0.9772, 0.5774], ["O", 0.5205, 0.4478, 0.3702], ["B", 0.3179, 0.0649, 0.3278], ["O", 0.2687, 0.6464, 0.7732], ["O", 0.9648, 0.3029, 0.4573], ["O", 0.8367, 0.5568, 0.6042], ["O", 0.2983, 0.9528, 0.2989], ["B", 0.5137, 0.0654, 0.8612], ["O", 0.4565, 0.9225, 0.8549], ["O", 0.3256, 0.7375, 0.5422], ["B", 0.885, 0.1991, 0.4919], ["O", 0.5573, 0.0077, 0.2349], ["B", 0.1257, 0.5694, 0.7806], ["Ti", 0.5806, 0.0181, 0.4487], ["O", 0.3265, 0.4533, 0.3331], ["O", 0.0911, 0.7822, 0.5014], ["B", 0.73, 0.1053, 0.8283], ["B", 0.3458, 0.4019, 0.4707], ["O", 0.2371, 0.3962, 0.4966], ["O", 0.9327, 0.2229, 0.5406], ["O", 0.5512, 0.8737, 0.6849], ["O", 0.6568, 0.5588, 0.2988], ["O", 0.5714, 0.8299, 0.5635], ["O", 0.7588, 0.0917, 0.4789], ["O", 0.9487, 0.0628, 0.77], ["O", 0.9796, 0.8389, 0.5667], ["O", 0.6494, 0.3543, 0.3311], ["B", 0.5075, 0.1017, 0.5387], ["B", 0.7719, 0.5569, 0.5607], ["B", 0.1323, 0.1077, 0.8565], ["B", 0.4068, 0.2289, 0.7651], ["O", 0.5412, 0.6192, 0.5296], ["O", 0.8613, 0.5219, 0.69], ["B", 0.8462, 0.7293, 0.7905], ["O", 0.8637, 0.2557, 0.3195], ["O", 0.4549, 0.52, 0.6615], ["O", 0.3539, 0.4987, 0.8072], ["O", 0.4438, 0.1265, 0.8787], ["O", 0.9439, 0.6115, 0.2274], ["B", 0.3313, 0.1948, 0.2557], ["O", 0.3101, 0.1706, 0.633], ["B", 0.0023, 0.8831, 0.8133], ["B", 0.7168, 0.2857, 0.517], ["Ti", 0.6746, 0.4451, 0.8096], ["O", 0.4629, 0.142, 0.5784], ["B", 0.2835, 0.9595, 0.2488], ["B", 0.9114, 0.4142, 0.4514], ["O", 0.066, 0.9992, 0.6317], ["B", 0.0131, 0.5397, 0.2353], ["B", 0.6854, 0.9325, 0.7017], ["O", 0.1247, 0.4167, 0.3771], ["B", 0.5915, 0.587, 0.645], ["Ti", 0.7427, 0.28, 0.36], ["B", 0.5328, 0.8744, 0.83], ["H", 0.0062, 0.7061, 0.2163], ["H", 0.3567, 0.316, 0.1998], ["H", 0.7182, 0.5511, 0.2753], ["H", 0.8219, 0.226, 0.2202], ["H", 0.2351, 0.2402, 0.9097], ["H", 0.8593, 0.4113, 0.9122], ["H", 0.5213, 0.4918, 0.8594], ["H", 0.3452, 0.0709, 0.8861]]}, "structure_after_r2scan": {"lattice_angstrom": [[11.0, 0.0, 0.0], [-5.5, 9.526, 0.0], [0.0, 0.0, 27.052]], "sites_fractional": [["Mo", 0.1497, 0.7056, 0.0443], ["S", 0.8147, 0.3725, 0.9874], ["S", 0.8162, 0.3718, 0.1024], ["Mo", 0.316, 0.0393, 0.0445], ["S", 0.9825, 0.7054, 0.9868], ["S", 0.9837, 0.7063, 0.1022], ["Mo", 0.1492, 0.2054, 0.0443], ["S", 0.8163, 0.8726, 0.9866], ["S", 0.8164, 0.873, 0.1023], ["Mo", 0.3165, 0.5399, 0.0445], ["S", 0.9831, 0.2056, 0.9863], ["S", 0.9831, 0.2059, 0.1021], ["Mo", 0.4829, 0.8723, 0.0441], ["S", 0.15, 0.5394, 0.9866], ["S", 0.1493, 0.5387, 0.102], ["Mo", 0.4837, 0.3726, 0.0447], ["S", 0.1489, 0.0384, 0.9868], ["S", 0.1492, 0.0391, 0.1022], ["Mo", 0.6498, 0.7061, 0.0446], ["S", 0.3173, 0.3738, 0.9873], ["S", 0.3162, 0.3724, 0.1021], ["Mo", 0.8166, 0.0395, 0.0443], ["S", 0.4831, 0.7056, 0.9865], ["S", 0.483, 0.706, 0.102], ["Mo", 0.6485, 0.2056, 0.0444], ["S", 0.3159, 0.8726, 0.9865], ["S", 0.3169, 0.8727, 0.1018], ["Mo", 0.816, 0.5394, 0.0449], ["S", 0.4824, 0.2056, 0.9866], ["S", 0.4825, 0.2054, 0.1025], ["Mo", 0.9827, 0.8725, 0.0445], ["S", 0.6502, 0.5397, 0.9871], ["S", 0.6496, 0.5396, 0.1026], ["Mo", 0.983, 0.3722, 0.0442], ["S", 0.6496, 0.0394, 0.9864], ["S", 0.6491, 0.0395, 0.1015], ["O", 0.7736, 0.0332, 0.7051], ["B", 0.4732, 0.8363, 0.5515], ["O", 0.1828, 0.7992, 0.4059], ["O", 0.1422, 0.5822, 0.2233], ["B", 0.4277, 0.477, 0.3835], ["O", 0.3218, 0.6437, 0.4481], ["O", 0.0646, 0.5363, 0.4641], ["O", 0.7492, 0.2481, 0.5719], ["B", 0.0914, 0.959, 0.5849], ["O", 0.6113, 0.3836, 0.8746], ["O", 0.8606, 0.3977, 0.4137], ["O", 0.3679, 0.5945, 0.6052], ["O", 0.4966, 0.6256, 0.3994], ["B", 0.8169, 0.5577, 0.6587], ["O", 0.8644, 0.8169, 0.8506], ["O", 0.6918, 0.5455, 0.6719], ["B", 0.0591, 0.4751, 0.623], ["B", 0.2032, 0.4168, 0.3409], ["O", 0.4908, 0.7089, 0.8379], ["B", 0.2006, 0.3161, 0.6957], ["O", 0.3671, 0.9214, 0.6814], ["B", 0.4014, 0.0077, 0.7242], ["O", 0.3803, 0.7393, 0.2168], ["Ti", 0.2015, 0.7296, 0.4642], ["B", 0.3833, 0.6102, 0.8106], ["B", 0.4601, 0.6976, 0.4291], ["O", 0.2742, 0.0603, 0.2309], ["O", 0.2476, 0.2184, 0.8832], ["O", 0.4978, 0.9754, 0.7463], ["O", 0.8642, 0.6346, 0.5266], ["O", 0.7973, 0.1353, 0.2158], ["O", 0.3308, 0.3963, 0.4291], ["B", 0.3515, 0.4982, 0.6403], ["O", 0.8507, 0.1654, 0.8054], ["O", 0.4698, 0.3919, 0.4992], ["B", 0.6709, 0.0214, 0.2165], ["O", 0.5627, 0.2991, 0.7673], ["O", 0.9472, 0.3431, 0.6232], ["B", 0.9884, 0.7582, 0.5301], ["B", 0.9834, 0.3477, 0.2958], ["Ti", 0.1744, 0.4374, 0.449], ["O", 0.6519, 0.6892, 0.6159], ["O", 0.3816, 0.931, 0.4511], ["B", 0.948, 0.1225, 0.8011], ["B", 0.5913, 0.7042, 0.5738], ["O", 0.3562, 0.0931, 0.7383], ["B", 0.1765, 0.1179, 0.6517], ["O", 0.6701, 0.9394, 0.824], ["B", 0.5031, 0.8602, 0.217], ["O", 0.1501, 0.1767, 0.6917], ["B", 0.3072, 0.9273, 0.4095], ["O", 0.7332, 0.5956, 0.8016], ["B", 0.4704, 0.8993, 0.7021], ["B", 0.2749, 0.614, 0.5773], ["O", 0.5911, 0.1903, 0.5064], ["O", 0.2221, 0.3933, 0.653], ["O", 0.1179, 0.9983, 0.8454], ["O", 0.0992, 0.5572, 0.6641], ["O", 0.6487, 0.466, 0.5598], ["O", 0.0824, 0.5942, 0.7485], ["B", 0.5611, 0.4913, 0.5305], ["O", 0.6352, 0.8837, 0.2031], ["O", 0.0588, 0.1796, 0.8323], ["O", 0.1004, 0.4873, 0.8225], ["O", 0.6424, 0.1028, 0.4002], ["B", 0.0259, 0.5691, 0.7028], ["O", 0.934, 0.3994, 0.2585], ["O", 0.3348, 0.2987, 0.2429], ["B", 0.2465, 0.7175, 0.2212], ["O", 0.1346, 0.5342, 0.58], ["O", 0.6339, 0.134, 0.8364], ["B", 0.6047, 0.433, 0.3401], ["O", 0.2183, 0.8252, 0.2209], ["O", 0.1225, 0.3882, 0.2987], ["O", 0.3349, 0.1654, 0.311], ["O", 0.3319, 0.2653, 0.7782], ["O", 0.8334, 0.3842, 0.5006], ["O", 0.2285, 0.3849, 0.7399], ["B", 0.3364, 0.1021, 0.5972], ["O", 0.5029, 0.9676, 0.5362], ["O", 0.7491, 0.8283, 0.7171], ["O", 0.859, 0.429, 0.8208], ["B", 0.9682, 0.4247, 0.843], ["O", 0.9571, 0.3628, 0.8877], ["O", 0.9848, 0.7828, 0.7951], ["O", 0.5566, 0.8323, 0.4445], ["B", 0.3096, 0.3755, 0.777], ["O", 0.3482, 0.0371, 0.3786], ["B", 0.8363, 0.9691, 0.7317], ["B", 0.882, 0.269, 0.5814], ["O", 0.2263, 0.0066, 0.5693], ["O", 0.5234, 0.4273, 0.3783], ["B", 0.3236, 0.0449, 0.3296], ["O", 0.3039, 0.646, 0.7813], ["O", 0.9756, 0.2939, 0.4645], ["O", 0.8577, 0.5669, 0.6101], ["O", 0.2896, 0.9315, 0.2994], ["B", 0.4946, 0.0391, 0.8484], ["O", 0.4519, 0.8993, 0.856], ["O", 0.3345, 0.7307, 0.5464], ["B", 0.8959, 0.1933, 0.5002], ["O", 0.536, 0.9975, 0.2302], ["B", 0.1591, 0.573, 0.7827], ["Ti", 0.5952, 0.0085, 0.4558], ["O", 0.3371, 0.4476, 0.3411], ["O", 0.1049, 0.7805, 0.5059], ["B", 0.7173, 0.0809, 0.8216], ["B", 0.355, 0.3921, 0.479], ["O", 0.2494, 0.3906, 0.5057], ["O", 0.9438, 0.2221, 0.5489], ["O", 0.5391, 0.8348, 0.6844], ["O", 0.6424, 0.5288, 0.303], ["O", 0.5811, 0.8233, 0.5678], ["O", 0.7699, 0.0845, 0.4882], ["O", 0.9355, 0.0236, 0.767], ["O", 0.9822, 0.8557, 0.5604], ["O", 0.6574, 0.3396, 0.3392], ["B", 0.5153, 0.0958, 0.5444], ["B", 0.7898, 0.5583, 0.5663], ["B", 0.1409, 0.1319, 0.8531], ["B", 0.422, 0.2216, 0.7628], ["O", 0.5595, 0.6158, 0.5343], ["O", 0.8987, 0.561, 0.697], ["B", 0.8462, 0.717, 0.8139], ["O", 0.8822, 0.2567, 0.3274], ["O", 0.4655, 0.5024, 0.6617], ["O", 0.3682, 0.4783, 0.8118], ["O", 0.4047, 0.088, 0.8507], ["O", 0.9182, 0.5733, 0.2165], ["B", 0.3148, 0.1764, 0.2612], ["O", 0.313, 0.1649, 0.637], ["B", 0.0006, 0.8801, 0.8312], ["B", 0.7261, 0.28, 0.5247], ["Ti", 0.6897, 0.4156, 0.8145], ["O", 0.4676, 0.1344, 0.5839], ["B", 0.2648, 0.9412, 0.25], ["B", 0.9236, 0.4095, 0.4593], ["O", 0.0657, 0.0127, 0.6269], ["B", 0.0011, 0.5219, 0.2321], ["B", 0.6758, 0.8909, 0.698], ["O", 0.1384, 0.4193, 0.3845], ["B", 0.6049, 0.5805, 0.6489], ["Ti", 0.7571, 0.2728, 0.3679], ["B", 0.5359, 0.8486, 0.8398], ["H", 0.9681, 0.6606, 0.1986], ["H", 0.3213, 0.296, 0.2078], ["H", 0.7039, 0.5235, 0.279], ["H", 0.8053, 0.2233, 0.2265], ["H", 0.235, 0.2958, 0.8939], ["H", 0.8652, 0.329, 0.9017], ["H", 0.5467, 0.4159, 0.883], ["H", 0.3071, 0.0202, 0.8572]]}, "definitions": "The barrier for holes is the channel's valence edge less the insulator's, and that for electrons is the insulator's conduction edge less the channel's. By our own rule, the glass's valence edge passes over one filled level for every 20 anions, which in oxides usually puts it 0.2 to 0.7 eV under the highest, and with nitrogen can put it further. Its conduction edge passes over up to as many empty levels that are spread over fewer than ten atoms.", "run_times": ["r²SCAN and HSE06 on the channel in our DFT code, 2 runs (3 to 12 atoms): 8 to 30 s each on 16 vCPUs (AMD EPYC, Intel Xeon).", "melt, quench and vibrations of the glass with PET-MAD, 6 runs (130 atoms): 2,050 to 2,421 s each on 4 vCPUs (Intel Xeon).", "r²SCAN relaxation of the glass in our DFT code, 6 runs (130 atoms): 234 to 874 s each on 16 vCPUs (AMD EPYC).", "levels of the glass in our DFT code, once with HSE06 and twice with dielectric-dependent PBE0, 6 runs (130 atoms): 256 to 439 s each on 16 vCPUs (AMD EPYC).", "melt and quench of the film with PET-MAD, 16 runs (152 atoms): 2,511 to 3,055 s each on 4 vCPUs (AMD EPYC).", "relaxation of the sheet on the film with PET-MAD and D3, 16 runs (188 atoms): 616 to 870 s each on 4 vCPUs (AMD EPYC).", "r²SCAN+rVV10 relaxation of the stack in our DFT code, 16 runs (188 atoms): 75 to 127 s each on 16 vCPUs (AMD EPYC, Intel Xeon)."]}